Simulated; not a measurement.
{"material": "amorphous SiO₂/largely crystalline HfO₂ with an oxide layer of 50% Ba and 50% Mg", "family": "dipole layers between amorphous silica and largely crystalline hafnia", "design": {"dopant": "Ba", "codopant": "Mg", "share": 50}, "added_cations_1e14_per_cm2": {"Ba": 3.63, "Mg": 3.63}, "method": "Learned potentials made this structure. NEP89 quenched the two films, and PET-MAD relaxed them, and then, with every mass set to 25 u, melted the middle of the stack at 5000 K, held it at 3200 K for 4.5 ps, cooled it to 1400 K in 9 ps and then to 100 K, and relaxed it. r²SCAN at 500 eV (PAW, Γ point, dipole correction) then relaxed it for up to 12 steps, towards 0.12 eV/Å. Atoms tagged 0 stayed where the potentials put them, and those tagged 2 moved as one body. The undoped stacks' and crystalline oxides' values were calculated beforehand in the DFT code, with the same PAW files. A threshold shift is the vacuum step of a blank, which is the same stack with a layer of HfO₂, less this stack's.", "check_against_measurements": "This method missed its check: for six elements, differences between mean shifts were 0.32 V off, where 0.25 was allowed and predicting no change gives 0.44. That supports a large change's direction, and not its size. The other quantities are unchecked. No measured shift was compared for Ba.", "limits": "There is no silicon channel, gate metal or fixed charge, and the layer was put at the interface by hand. The potentials have no explicit long-range electrostatics. PET-MAD's energies favour large dipoles more than r²SCAN's do, so it probably exaggerates differences between layers. The slab's free faces can set its gap. The melt's height is fixed by an assumed volume for each oxide, which the added thickness mostly repeats.", "note": "This is one small glass. Its step scatters from glass to glass by 0.6 to 1.2 V, depending on the layer, so only the mean of many is a prediction. A state's shares are as the DFT code divides it among the atoms, and another division would give other shares.", "zero_of_the_shifts": "The blank only adds HfO₂ to HfO₂, which should shift nothing, yet its vacuum step lies 0.26 ± 0.05 V from that of the stack with no layer, for an unknown cause. So the zero of these shifts is unsure by about that much, and those from the blank were mostly more negative than the measured ones.", "threshold_shift_of_all_cells_V": {"mean": -0.983, "standard_error": 0.074, "cells": 128, "mean_from_the_stack_with_no_layer": -0.718}, "r2SCAN": {"vacuum_step_hafnia_less_silica_eV": -1.726, "slab_gap_eV": 3.646, "highest_filled_state_shares": {"Si": 0.0, "O": 0.9, "Hf": 0.01, "Ba": 0.07, "Mg": 0.03}, "lowest_empty_state_shares": {"Si": 0.0, "O": 0.39, "Hf": 0.61, "Ba": 0.0, "Mg": 0.0}, "threshold_shift_V": 0.253, "largest_force_left_eV_per_angstrom": 0.113, "dopants": {"Ba": {"effective_coordination_number": 5.11, "oxygen_bond_angstrom": 2.674, "share_of_its_oxygens_on_Si": 0.75, "share_of_its_oxygens_on_Hf": 0.35}, "Mg": {"effective_coordination_number": 4.51, "oxygen_bond_angstrom": 2.047, "share_of_its_oxygens_on_Si": 0.33, "share_of_its_oxygens_on_Hf": 0.73}}, "Si_O_Si_bridges": 41, "oxygens_on_one_Si": 14, "O_O_bonds": 0}, "structure_from_the_learned_potentials": {"cell_angstrom": [10.5, 10.5, 29.0], "elements": "Si Si O O O O O Si O O Si O O O Si O O O Si O O Si Si O O O O Si O O O O Si O Si O Si O Si O O O O O Si O Si Si Si O O Si Si O O O O O O Si O O O O O Si O Si Si O Si O O O O Hf O Hf Hf Hf O O O O O O Hf Hf Hf O O O Hf Hf Hf O O O O O Hf O O O O Hf Hf O O Hf O Hf O O O Hf Hf O O O Hf Hf O O Hf O Hf Hf O Hf O Hf O O O O O O O O O O O O O Ba O Ba Ba O O Mg O Mg O O O Mg Mg Ba", "tags": "0001110101000000110010010001101100011110110111111000000001011011000101102221221221121121121221121121222211112222121212121211112221221111111122221111111111111111", "positions_angstrom": [[7.484, 8.54, 6.281], [7.099, 0.85, 6.27], [1.597, 6.34, 5.939], [5.528, 0.714, 12.302], [5.391, 4.284, 12.044], [8.559, 9.793, 11.937], [4.735, 9.194, 8.948], [1.592, 7.884, 11.176], [6.748, 2.186, 5.404], [0.252, 0.582, 11.08], [2.865, 2.581, 6.406], [6.34, 3.605, 7.514], [8.898, 7.745, 6.328], [1.711, 3.65, 5.97], [1.023, 4.974, 6.581], [5.766, 0.5, 7.17], [4.561, 6.622, 11.033], [8.076, 4.578, 12.026], [5.43, 6.338, 6.045], [4.28, 2.982, 5.766], [6.95, 2.456, 10.987], [6.027, 9.98, 8.42], [9.657, 0.68, 8.1], [10.062, 2.965, 11.53], [5.428, 6.012, 7.66], [2.886, 7.628, 7.896], [1.308, 4.886, 8.183], [4.089, 5.155, 11.307], [1.631, 6.514, 10.293], [9.919, 5.189, 6.389], [6.507, 0.244, 9.762], [10.364, 5.306, 12.954], [6.574, 5.019, 8.297], [10.076, 2.051, 8.894], [5.82, 3.424, 5.973], [1.859, 2.493, 10.311], [5.812, 1.271, 10.837], [2.96, 4.829, 12.401], [1.522, 7.718, 16.308], [6.456, 7.503, 5.615], [4.413, 1.794, 10.162], [9.975, 5.13, 10.216], [7.07, 8.876, 7.829], [3.033, 7.083, 16.563], [6.771, 4.044, 11.239], [6.622, 4.829, 9.856], [9.696, 4.553, 11.719], [5.731, 3.395, 16.32], [9.707, 9.83, 10.837], [3.097, 2.569, 8.006], [2.08, 8.963, 5.81], [1.762, 10.338, 6.64], [2.645, 7.499, 6.291], [8.332, 1.097, 7.29], [2.472, 10.2, 8.084], [7.482, 9.965, 5.47], [10.321, 6.966, 8.34], [2.606, 8.885, 10.346], [4.007, 6.961, 5.602], [0.581, 5.863, 9.282], [4.293, 2.662, 16.731], [2.395, 1.121, 5.886], [9.376, 10.03, 9.227], [3.76, 4.3, 9.927], [0.201, 0.15, 6.97], [9.241, 6.435, 7.218], [7.943, 5.784, 7.91], [0.311, 2.05, 10.4], [3.154, 8.936, 8.818], [0.069, 8.452, 11.062], [3.278, 2.807, 9.582], [5.884, 4.93, 5.317], [5.675, 4.205, 21.666], [5.678, 7.706, 21.66], [8.203, 0.712, 21.86], [10.313, 7.867, 19.589], [8.2, 7.71, 21.857], [4.419, 0.705, 23.244], [6.002, 0.673, 19.429], [9.669, 4.208, 23.255], [2.949, 7.702, 21.851], [7.219, 0.728, 17.943], [4.644, 9.783, 18.663], [0.428, 0.718, 21.662], [1.52, 4.208, 17.768], [1.561, 5.841, 19.989], [4.42, 4.203, 23.249], [0.431, 4.186, 15.922], [2.737, 9.347, 18.278], [5.709, 2.457, 23.623], [1.671, 2.617, 19.958], [0.424, 4.205, 21.672], [9.669, 7.708, 23.244], [8.104, 6.017, 18.028], [0.113, 4.231, 19.51], [3.269, 2.451, 23.678], [1.647, 9.434, 19.927], [6.982, 2.476, 20.042], [0.46, 9.46, 23.606], [0.23, 2.36, 15.47], [1.837, 9.456, 22.139], [0.427, 7.704, 21.662], [2.953, 0.708, 21.853], [3.27, 9.453, 23.664], [6.16, 7.216, 17.669], [0.297, 0.827, 19.486], [5.728, 3.984, 19.586], [7.858, 6.064, 16.003], [8.519, 5.963, 23.677], [9.672, 0.709, 23.247], [5.68, 0.715, 21.664], [1.833, 2.455, 22.152], [1.147, 7.592, 17.995], [5.708, 9.456, 23.611], [3.671, 7.534, 19.217], [7.085, 5.958, 22.149], [3.003, 2.632, 18.299], [8.2, 4.209, 21.869], [4.547, 2.196, 19.454], [3.27, 5.958, 23.675], [5.621, 7.866, 19.477], [7.088, 9.46, 22.147], [9.452, 5.951, 19.694], [6.174, 7.748, 14.287], [5.996, 6.574, 15.747], [2.143, 0.799, 18.123], [4.418, 7.703, 23.239], [1.832, 5.953, 22.151], [8.522, 9.459, 23.675], [2.7, 6.017, 18.363], [0.459, 5.96, 23.623], [7.085, 2.459, 22.154], [0.576, 6.845, 15.389], [9.911, 0.855, 17.716], [6.794, 9.379, 20.056], [9.408, 4.364, 17.659], [6.653, 5.916, 19.825], [6.599, 3.873, 17.705], [8.86, 7.84, 18.056], [5.198, 4.764, 15.564], [8.521, 2.458, 23.683], [5.708, 5.957, 23.616], [0.461, 2.455, 23.626], [2.949, 4.204, 21.866], [9.16, 9.934, 15.443], [8.096, 1.242, 13.685], [1.702, 9.347, 16.322], [3.803, 2.956, 13.828], [8.981, 7.831, 13.905], [3.992, 4.595, 18.766], [9.617, 9.678, 19.735], [8.588, 9.838, 17.41], [2.005, 4.525, 14.962], [8.423, 2.343, 18.057], [6.575, 2.513, 15.322], [2.036, 7.674, 12.689], [9.632, 2.515, 19.672], [0.248, 0.44, 16.02], [1.696, 5.85, 13.475], [4.794, 8.645, 12.299]]}, "structure_after_r2SCAN": {"cell_angstrom": [10.5, 10.5, 29.0], "elements": "Si Si O O O O O Si O O Si O O O Si O O O Si O O Si Si O O O O Si O O O O Si O Si O Si O Si O O O O O Si O Si Si Si O O Si Si O O O O O O Si O O O O O Si O Si Si O Si O O O O Hf O Hf Hf Hf O O O O O O Hf Hf Hf O O O Hf Hf Hf O O O O O Hf O O O O Hf Hf O O Hf O Hf O O O Hf Hf O O O Hf Hf O O Hf O Hf Hf O Hf O Hf O O O O O O O O O O O O O Ba O Ba Ba O O Mg O Mg O O O Mg Mg Ba", "tags": "0001110101000000110010010001101100011110110111111000000001011011000101102221221221121121121221121121222211112222121212121211112221221111111122221111111111111111", "positions_angstrom": [[7.484, 8.54, 6.281], [7.099, 0.85, 6.27], [1.597, 6.34, 5.939], [5.535, 0.777, 12.268], [5.392, 4.336, 11.986], [8.528, 9.754, 11.756], [4.735, 9.194, 8.948], [1.644, 7.898, 11.135], [6.748, 2.186, 5.404], [0.312, 0.521, 11.012], [2.865, 2.581, 6.406], [6.34, 3.605, 7.514], [8.898, 7.745, 6.328], [1.711, 3.65, 5.97], [1.023, 4.974, 6.581], [5.766, 0.5, 7.17], [4.573, 6.656, 10.902], [8.109, 4.586, 12.03], [5.43, 6.338, 6.045], [4.28, 2.982, 5.766], [6.968, 2.494, 10.938], [6.027, 9.98, 8.42], [9.657, 0.68, 8.1], [10.014, 2.86, 11.484], [5.428, 6.012, 7.66], [2.886, 7.628, 7.896], [1.308, 4.886, 8.183], [4.113, 5.196, 11.199], [1.703, 6.562, 10.22], [9.919, 5.189, 6.389], [6.506, 0.265, 9.749], [10.423, 4.923, 13.143], [6.574, 5.019, 8.297], [10.076, 2.051, 8.894], [5.82, 3.424, 5.973], [1.87, 2.53, 10.319], [5.826, 1.317, 10.805], [2.937, 4.856, 12.226], [1.643, 7.782, 15.721], [6.456, 7.503, 5.615], [4.408, 1.818, 10.164], [10.101, 5.169, 10.366], [7.07, 8.876, 7.829], [3.16, 7.162, 15.959], [6.789, 4.074, 11.234], [6.676, 4.865, 9.855], [9.72, 4.431, 11.769], [5.813, 3.446, 15.797], [9.743, 9.784, 10.75], [3.097, 2.569, 8.006], [2.08, 8.963, 5.81], [1.762, 10.338, 6.64], [2.645, 7.499, 6.291], [8.332, 1.097, 7.29], [2.472, 10.2, 8.084], [7.482, 9.965, 5.47], [10.321, 6.966, 8.34], [2.608, 8.947, 10.335], [4.007, 6.961, 5.602], [0.609, 5.876, 9.287], [4.426, 2.621, 16.197], [2.395, 1.121, 5.886], [9.408, 9.981, 9.16], [3.815, 4.318, 9.83], [0.201, 0.15, 6.97], [9.241, 6.435, 7.218], [7.943, 5.784, 7.91], [0.343, 2.007, 10.368], [3.154, 8.936, 8.818], [0.099, 8.416, 11.046], [3.289, 2.831, 9.562], [5.884, 4.93, 5.317], [5.798, 4.178, 21.068], [5.801, 7.679, 21.062], [8.326, 0.685, 21.262], [10.44, 7.754, 18.986], [8.323, 7.683, 21.259], [4.542, 0.678, 22.646], [6.101, 0.647, 18.838], [9.792, 4.181, 22.658], [3.072, 7.675, 21.253], [7.346, 0.711, 17.387], [4.77, 9.74, 18.081], [0.551, 0.691, 21.064], [1.568, 4.156, 17.293], [1.642, 5.891, 19.37], [4.543, 4.176, 22.651], [0.326, 4.111, 15.219], [2.874, 9.308, 17.701], [5.832, 2.43, 23.025], [1.808, 2.56, 19.406], [0.547, 4.179, 21.074], [9.792, 7.682, 22.646], [8.177, 5.919, 17.482], [0.225, 4.171, 18.934], [3.392, 2.424, 23.08], [1.818, 9.426, 19.36], [7.086, 2.468, 19.434], [0.583, 9.433, 23.008], [0.274, 2.269, 14.764], [1.96, 9.429, 21.541], [0.55, 7.677, 21.064], [3.076, 0.682, 21.255], [3.393, 9.426, 23.066], [6.292, 7.182, 17.126], [0.461, 0.798, 18.89], [5.775, 3.957, 19.02], [7.934, 5.977, 15.449], [8.642, 5.937, 23.079], [9.795, 0.683, 22.649], [5.802, 0.689, 21.066], [1.956, 2.429, 21.554], [1.268, 7.627, 17.392], [5.831, 9.43, 23.013], [3.774, 7.466, 18.579], [7.208, 5.931, 21.551], [3.079, 2.633, 17.723], [8.323, 4.182, 21.271], [4.637, 2.178, 18.882], [3.393, 5.932, 23.077], [5.7, 7.834, 18.9], [7.21, 9.433, 21.55], [9.539, 5.856, 19.122], [6.314, 7.784, 13.852], [6.084, 6.538, 15.236], [2.27, 0.779, 17.534], [4.54, 7.676, 22.641], [1.955, 5.926, 21.553], [8.644, 9.432, 23.077], [2.745, 5.956, 17.689], [0.582, 5.933, 23.025], [7.208, 2.433, 21.556], [0.682, 6.843, 14.898], [10.048, 0.946, 17.156], [6.911, 9.355, 19.461], [9.483, 4.249, 17.066], [6.75, 5.89, 19.276], [6.657, 3.975, 17.171], [8.983, 7.723, 17.5], [5.199, 4.772, 15.055], [8.644, 2.431, 23.085], [5.831, 5.93, 23.018], [0.584, 2.428, 23.028], [3.072, 4.178, 21.268], [9.298, 9.833, 15.064], [8.208, 1.187, 13.47], [1.83, 9.4, 15.718], [3.697, 2.806, 13.513], [9.014, 7.811, 13.581], [4.053, 4.585, 18.197], [9.786, 9.615, 19.011], [8.771, 9.798, 17.027], [2.124, 4.463, 14.795], [8.537, 2.314, 17.575], [6.752, 2.611, 14.859], [2.123, 7.693, 12.628], [9.763, 2.465, 19.177], [0.373, 0.409, 15.488], [1.821, 5.878, 13.396], [4.873, 8.738, 12.062]]}, "run_times": ["melt and quench of 2 cells with the learned potential PET-MAD, 64 runs (160 atoms): 2,010 to 4,848 s each on 4 vCPUs (AMD EPYC, Intel Xeon).", "r²SCAN relaxation, 128 runs (160 atoms): 110 to 1,041 s each on 16 vCPUs (AMD EPYC, Intel Xeon).", "HSE06 single point, 4 runs (160 atoms): 398 to 559 s each on 16 vCPUs (AMD EPYC)."]}